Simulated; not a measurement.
{"formula": "Ag2CdI4", "space_group": "I-42m", "property": "band gap under pressure", "method": {"name": "r²SCAN+rVV10, from cells of slightly less and more volume with the shape and atoms relaxed, at 0 K", "program": "dft", "known_error": "In our tests of r²SCAN on nine mostly stiff crystals without moments, the gap's dE/d ln V was on average 1.0 eV from the measured one and its dE/dP 7 meV per GPa, though a soft crystal's error per GPa can be many times that."}, "notes": ["The slopes leave out spin–orbit coupling, which can change them.", "The remaining notes are on the crystal's structure and ground state.", "r²SCAN+rVV10 puts Cu's and Ag's filled d levels too high, so such a compound's gap is typically 1 to 2 eV too narrow, and can close.", "With spin–orbit coupling a gap in r²SCAN+rVV10 is usually too narrow, so it needn't be nearer the real one than the gap without."], "values": {"gap_slope_with_pressure_meV_per_GPa": -63.6, "gap_slope_with_log_volume_eV": 1.15, "least_direct_gap_slope_with_log_volume_eV": 1.15, "hydrostatic_bulk_modulus_GPa": 18.1}, "structure": {"cell": {"a": 6.386, "c": 12.574}, "sites": [["Ag", "4d", 0, 0.5, 0.25], ["Cd", "2a", 0, 0, 0], ["I", "8i", 0.2339, 0.2339, 0.384]], "relaxed_in": "r²SCAN+rVV10", "starting_structure": "a calculated one from the Materials Project"}, "ground_state": {"method": "r²SCAN+rVV10", "program": "dft", "energy_above_hull_meV_per_atom": 21, "band_gap_eV": 2.15, "band_gap_with_spin_orbit_eV": 1.91, "magnetic_order": "none"}, "notes_on_the_results": {"notes": ["With 2% less and more volume (steps of 0.02 in ln V), and the shape and atoms relaxed, the pressure changes by +0.39 and −0.34 GPa, which is a bulk modulus of 18.1 GPa. Each 1% of volume changes a by 0.39% and c by 0.23%.", "The r²SCAN+rVV10 gap changes by −23 meV when squeezed and by +23 meV when stretched, so dE/d ln V is 1.15 eV and dE/dP is −63.6 meV per GPa.", "The gap stays direct, so the least direct gap has nearly the same slope."]}, "run_times": {"this_property": ["r²SCAN+rVV10 relaxation in a fixed cell, 7 runs (7 atoms, 147 k-points): from 8 s (1 step) to 14 s (4 steps) on 16 vCPUs (AMD EPYC), summing to 74 s.", "r²SCAN+rVV10 single point with band energies, 3 runs (7 atoms, bands at 31 k-points): from 17 s (36 k-points) to 19 s (32 k-points) on 4 vCPUs (AMD EPYC), summing to 54 s.", "Together these used 23 vCPU-minutes."]}}